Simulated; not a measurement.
{"formula": "ZnVO3", "space_group": "Cmcm", "property": "shifts of the vibrations at Γ with pressure", "method": {"name": "harmonic modes at Γ, from force constants by displacements in r²SCAN+U, in cells with 2% less and more volume, with the shape and atoms relaxed, in the same magnetic order", "program": "The DFT code, with our own scripts for the modes and their slopes", "known_error": "We haven't tested a magnet's slopes against measurement, but in 14 insulators without moments, half of 62 measured slopes, all under 10 cm⁻¹ per GPa, were met within 0.4."}, "notes": ["A Grüneisen parameter is −d ln ν/d ln V, and a slope is that times the frequency over the bulk modulus, both at zero pressure and 0 K.", "In our tests, two codes' Grüneisen parameters differed by up to 0.15 for lines above 170 cm⁻¹, and mostly by up to 0.4 for those from 90 to 150, and none under 90 was compared. For a line near 90 cm⁻¹ that pressure softens fast, they were −5.9 and −4.4.", "Polar modes are taken at their transverse frequencies.", "The remaining notes are on the crystal's structure and ground state.", "r²SCAN+U can choose the wrong magnetic order, or give one to a crystal that really has none.", "A U can give moments to a compound with one d electron that really has none, as it does the metal SrVO₃, and VO₂, whose ions really pair."], "caution": "The crystal's structure or ground state is in some doubt; see the notes after the results.", "values": {"highest_mode_slope_cm-1_per_GPa": 6.9, "highest_mode_gruneisen_parameter": 0.93, "least_gruneisen_parameter_of_modes_from_50_cm-1": -8.8, "modes": [{"frequency_cm-1": 81, "symmetry": "B1g", "allowed_in": "Raman", "gruneisen_parameter": -8.8, "slope_cm-1_per_GPa": -5.4, "kinetic_energy_and_motion": "O 75%"}, {"frequency_cm-1": 118, "symmetry": "B1u", "allowed_in": "infrared", "gruneisen_parameter": -3.6, "slope_cm-1_per_GPa": -3.1, "kinetic_energy_and_motion": "O 49%, Zn 41%"}, {"frequency_cm-1": 167, "symmetry": "B1g", "allowed_in": "Raman", "gruneisen_parameter": 0.7, "slope_cm-1_per_GPa": 0.9, "kinetic_energy_and_motion": "Zn 83%, O 15%"}, {"frequency_cm-1": 174, "symmetry": "Ag", "allowed_in": "Raman", "gruneisen_parameter": 0.66, "slope_cm-1_per_GPa": 0.9, "kinetic_energy_and_motion": "Zn 76%, V 17%"}, {"frequency_cm-1": 176, "symmetry": "B3g", "allowed_in": "Raman", "gruneisen_parameter": -0.82, "slope_cm-1_per_GPa": -1.1, "kinetic_energy_and_motion": "O 50%, Zn 40%"}, {"frequency_cm-1": 178, "symmetry": "B3u", "allowed_in": "infrared", "gruneisen_parameter": -2.65, "slope_cm-1_per_GPa": -3.5, "kinetic_energy_and_motion": "O 84%, Zn 16%"}, {"frequency_cm-1": 190, "symmetry": "B3g", "allowed_in": "Raman", "gruneisen_parameter": 0.54, "slope_cm-1_per_GPa": 0.8, "kinetic_energy_and_motion": "Zn 55%, O 45%"}, {"frequency_cm-1": 194, "symmetry": "B2g", "allowed_in": "Raman", "gruneisen_parameter": 3.14, "slope_cm-1_per_GPa": 4.5, "kinetic_energy_and_motion": "O 100%"}, {"frequency_cm-1": 217, "symmetry": "B1u", "allowed_in": "infrared", "gruneisen_parameter": 0.86, "slope_cm-1_per_GPa": 1.4, "kinetic_energy_and_motion": "O 60%, V 24%, Zn 16%"}, {"frequency_cm-1": 282, "symmetry": "B3u", "allowed_in": "infrared", "gruneisen_parameter": 2.09, "slope_cm-1_per_GPa": 4.4, "kinetic_energy_and_motion": "Zn 44%, O 33%, V 23%"}, {"frequency_cm-1": 282, "symmetry": "B2u", "allowed_in": "infrared", "gruneisen_parameter": 2.21, "slope_cm-1_per_GPa": 4.7, "kinetic_energy_and_motion": "Zn 60%, V 22%, O 18%"}, {"frequency_cm-1": 312, "symmetry": "B1u", "allowed_in": "infrared", "gruneisen_parameter": 0.56, "slope_cm-1_per_GPa": 1.3, "kinetic_energy_and_motion": "O 96%"}, {"frequency_cm-1": 318, "symmetry": "B1g", "allowed_in": "Raman", "gruneisen_parameter": -0.3, "slope_cm-1_per_GPa": -0.7, "kinetic_energy_and_motion": "V 64%, O 36%"}, {"frequency_cm-1": 346, "symmetry": "Au", "allowed_in": "neither Raman nor infrared", "gruneisen_parameter": 2.75, "slope_cm-1_per_GPa": 7.1, "kinetic_energy_and_motion": "O 100%; stretches V–O"}, {"frequency_cm-1": 349, "symmetry": "B1g", "allowed_in": "Raman", "gruneisen_parameter": 1.33, "slope_cm-1_per_GPa": 3.5, "kinetic_energy_and_motion": "O 82%, V 16%"}, {"frequency_cm-1": 363, "symmetry": "Ag", "allowed_in": "Raman", "gruneisen_parameter": 1.91, "slope_cm-1_per_GPa": 5.2, "kinetic_energy_and_motion": "V 57%, Zn 24%, O 19%"}, {"frequency_cm-1": 432, "symmetry": "B3g", "allowed_in": "Raman", "gruneisen_parameter": 0.51, "slope_cm-1_per_GPa": 1.7, "kinetic_energy_and_motion": "V 75%, O 20%"}, {"frequency_cm-1": 440, "symmetry": "B2g", "allowed_in": "Raman", "gruneisen_parameter": 1.4, "slope_cm-1_per_GPa": 4.6, "kinetic_energy_and_motion": "O 100%; stretches V–O"}, {"frequency_cm-1": 471, "symmetry": "B2u", "allowed_in": "infrared", "gruneisen_parameter": 0.8, "slope_cm-1_per_GPa": 2.8, "kinetic_energy_and_motion": "O 78%, V 22%"}, {"frequency_cm-1": 502, "symmetry": "B1u", "allowed_in": "infrared", "gruneisen_parameter": 1.87, "slope_cm-1_per_GPa": 7.0, "kinetic_energy_and_motion": "O 67%, V 33%; stretches V–O"}, {"frequency_cm-1": 565, "symmetry": "B3u", "allowed_in": "infrared", "gruneisen_parameter": 1.33, "slope_cm-1_per_GPa": 5.7, "kinetic_energy_and_motion": "O 54%, V 46%; stretches V–O"}, {"frequency_cm-1": 590, "symmetry": "B1g", "allowed_in": "Raman", "gruneisen_parameter": 1.75, "slope_cm-1_per_GPa": 7.7, "kinetic_energy_and_motion": "O 92%; stretches V–O"}, {"frequency_cm-1": 614, "symmetry": "B3g", "allowed_in": "Raman", "gruneisen_parameter": 1.63, "slope_cm-1_per_GPa": 7.5, "kinetic_energy_and_motion": "O 85%, V 15%; stretches V–O"}, {"frequency_cm-1": 663, "symmetry": "Ag", "allowed_in": "Raman", "gruneisen_parameter": 1.35, "slope_cm-1_per_GPa": 6.7, "kinetic_energy_and_motion": "O 94%; stretches V–O"}, {"frequency_cm-1": 692, "symmetry": "B2u", "allowed_in": "infrared", "gruneisen_parameter": 1.25, "slope_cm-1_per_GPa": 6.5, "kinetic_energy_and_motion": "O 94%; stretches V–O"}, {"frequency_cm-1": 957, "symmetry": "B2u", "allowed_in": "infrared", "gruneisen_parameter": 0.96, "slope_cm-1_per_GPa": 6.9, "kinetic_energy_and_motion": "O 81%, V 19%; stretches V–O"}, {"frequency_cm-1": 980, "symmetry": "Ag", "allowed_in": "Raman", "gruneisen_parameter": 0.93, "slope_cm-1_per_GPa": 6.9, "kinetic_energy_and_motion": "O 80%, V 20%; stretches V–O"}], "bulk_modulus_GPa": 133, "percent_change_of_axes_for_1_percent_of_volume": {"a": 0.39, "b": 0.26, "c": 0.35}}, "structure": {"cell": {"a": 5.266, "b": 10.141, "c": 5.217}, "sites": [["Zn", "4c", 0, 0.0775, 0.25], ["V", "4c", 0, 0.4281, 0.25], ["O", "4c", 0, 0.2653, 0.25], ["O", "8e", 0.2639, 0, 0]], "relaxed_in": "r²SCAN+U (U = 1 eV on V)", "starting_structure": "a guess, made by putting other elements into another crystal's structure, and relaxing or resizing it with learned potentials"}, "ground_state": {"method": "r²SCAN+U", "program": "dft", "energy_above_hull_meV_per_atom": 5, "magnetic_order": "ferromagnetic", "kind_of_order_is_decided_in_this_method": false}, "notes_on_the_results": {"notes": ["A separate calculation of its harmonic spectrum, by frozen waves, found no imaginary mode at its own wavevectors.", "The remaining notes are on the crystal's structure and ground state.", "The magnetic order is undecided, since the lowest states are too close to rank with confidence.", "The gap depends on the order: in r²SCAN+U and on the same k-points, another state, with opposed spins and no net moment, has a gap that is 0.19 eV wider."]}, "run_times": {"this_property": ["r²SCAN+U relaxation in a fixed cell, 6 runs (10 atoms, 300 k-points, spin-polarised): from 10 s (2 steps) to 30 s (4 steps) on 16 vCPUs (AMD EPYC), summing to 1.8 min.", "r²SCAN+U finite-difference Γ-point phonons with their ground state, 3 runs (10 atoms, 5×5×5 k-mesh, spin-polarised): 74 to 86 s each on 16 vCPUs (AMD EPYC), summing to 3.9 min.", "Together these used 91 vCPU-minutes."]}}